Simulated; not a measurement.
{"formula": "LuCrF6", "space_group": "Fm-3m", "property": "relaxed structure and formation energy", "method": {"name": "r²SCAN+U (U = 1 eV on Cr)", "program": "dft", "known_error": "On oxides and halides with a U in our tests, it missed measured formation enthalpies by 0.03 eV per atom and volumes by 1% on average. Its competing phases and elements may have used any of our builds. Put on one zero, their energies agreed within 0.13 meV per atom in nine of ten, but about one magnetic run in fifty ended in another state."}, "notes": ["A learned potential took the relaxation's first steps, and DFT finished it. No distortion of lower symmetry was looked for, except any that an order of spins or orbitals brings, so the crystal may be unstable against one.", "The hull is built from a list of measured and predicted phases of these elements, in the same method. Most of those were relaxed by a learned potential and then loosely by DFT, which in a few left the potential's cell as it was.", "The energies of the metals with a U, and of O₂, F₂ and Cl₂, each have a shift that is fitted to measured formation enthalpies.", "In our tests on fluorides of Cr and Co, the method favoured the metal's higher valence by about 0.2 eV per metal atom, which bears on the energy above the hull.", "The formation energy is relative to hcp Lu (ferromagnetic in r²SCAN, unlike the real metal; the moments lower that metal by about 25 meV per Lu atom), Cr's fitted energy and F₂'s fitted energy.", "Our list of phases has no other structure of this formula, so none was compared.", "Its gap is called direct or indirect in the zone of the magnetic cell, which is twice as large as the crystal's primitive cell and folds its bands.", "In our tests on five chlorides and bromides, the gap in r²SCAN with a U was up to 1.5 eV too narrow. We have tested no fluoride, whose gap may be several eV too narrow.", "r²SCAN+U can choose the wrong magnetic order, or give one to a crystal that really has none."], "values": {"formation_energy_eV_per_atom": -3.691, "energy_above_hull_meV_per_atom": 35, "band_gap_eV": 4.24, "gap_is_direct": true, "least_direct_gap_eV": 4.24, "density_g_per_cm3": 4.32, "volume_Å3_per_atom": 16.4, "magnetic_order": "antiferromagnetic", "kind_of_order_is_decided_in_this_method": true, "net_moment_μB_per_formula_unit": 0.0, "dimensions_of_bonding": 3, "is_polar": false, "nearest_neighbours_Å": {"Cr–F": 1.91, "Lu–F": 2.13}, "neighbours": {"Lu": "6 F at 2.13 Å [LuF₆ octahedron]", "Cr": "6 F at 1.91 Å [CrF₆ octahedron]", "F": "1 Cr at 1.91 Å and 1 Lu at 2.13 Å"}, "lowest_mixture_of_other_formulas": [{"formula": "CrF3", "space_group": "R-3c", "share_of_atoms": 0.5, "formation_energy_eV_per_atom": -3.044, "structure_is_from": "the Materials Project"}, {"formula": "LuF3", "space_group": "Pnma", "share_of_atoms": 0.5, "formation_energy_eV_per_atom": -4.408, "structure_is_by_analogy": true}], "energy_above_that_mixture_meV_per_atom": 35}, "structure": {"cell": {"a": 8.066}, "sites": [["Lu", "4a", 0, 0, 0], ["Cr", "4b", 0.5, 0.5, 0.5], ["F", "24e", 0.2635, 0, 0]], "relaxed_in": "r²SCAN+U (U = 1 eV on Cr)", "before_relaxation": {"source": "a calculated one, made by putting other elements into a structure from the Materials Project or the Crystallography Open Database and relaxing it with the learned potential PET-OMat", "space_group": "Fm-3m", "cell": {"a": 8.123}, "sites": [["Lu", "4a", 0, 0, 0], ["Cr", "4b", 0.5, 0.5, 0.5], ["F", "24e", 0.2606, 0, 0]]}}, "notes_on_the_results": {"notes": ["The lowest orders that were compared lie within 1 meV per magnetic atom of each other, so in this method the crystal would order only below about 10 K, if at all, unless other pairs of spins couple more strongly.", "Through its 6 F, Lu shares corners with 6 Cr. Through its 6 F, Cr shares corners with 6 Lu.", "The relaxed crystal is itself among the listed phases, one from Alexandria.", "Occupations of the d shells' natural orbitals, out of 1 for each spin, with U = 1 eV on Cr: Cr, majority 0.97 × 3, 0.23 × 2 and minority 0.19 × 2, 0.08 × 3."]}, "run_times": {"relaxation_and_ground_state": ["r²SCAN+U single point, 6 runs (spin-polarised): from 9 s (8 atoms, 4×4×4 k-mesh) to 14 s (16 atoms, 32 k-points, light settings) on 4 vCPUs (Intel Xeon), summing to 70 s.", "r²SCAN+U single point (16 atoms, 256 k-points, spin-polarised): 13 s on 16 vCPUs (Intel Xeon).", "r²SCAN+U relaxation (8 atoms, 4×4×4 k-mesh, spin-polarised, 6 steps): 21 s on 4 vCPUs (Intel Xeon).", "r²SCAN+U single point (8 atoms, 4×4×4 k-mesh, light settings): 6 s on 4 vCPUs (Intel Xeon).", "r²SCAN+U single point with band energies, 2 runs (16 atoms, 256 k-points, spin-polarised): 26 s (bands at 51 k-points) and 43 s (bands at 46 k-points) on 16 vCPUs (Intel Xeon).", "Together these used 28 vCPU-minutes."]}}